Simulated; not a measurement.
{"formula": "Cs2LiScCl6", "space_group": "R-3m", "property": "Seebeck coefficient against doping and temperature", "of": {"carriers": "electrons"}, "method": {"name": "Boltzmann equation at a constant relaxation time, on HSE06's bands with spin–orbit coupling, as our own script fitted them to its levels and r²SCAN's", "program": "The DFT code and BoltzTraP2 26.3.1", "known_error": "In our only tests with gaps over 1 eV in r²SCAN, on three oxides and TiCoSb, whose gaps reach 2.2 eV, it fell short of all 14 measured coefficients, typically by a third. Our checks add no k-points between the lines that a note describes, so a value can occasionally be off by several times what they show, above all where many bands cross near an edge, as in a supercell."}, "notes": ["Each mass is that of one parabolic band with as many electrons and the same conductivity or Seebeck coefficient.", "While one sign of carrier conducts, the coefficient depends on how the relaxation time changes with energy, and not on its length. The second set of values has scattering in proportion to the density of states, which in doped crystals missed measurements by more, nearly always falling short, and sometimes had the wrong sign.", "Doping only moves the Fermi level in the static crystal's bands, which is crude at 10²¹ per cm³. Phonon drag and polarons are left out, and whether the crystal can be so doped or so heated isn't calculated.", "The remaining notes are on the crystal's structure and ground state.", "The gap of a halide in r²SCAN+rVV10 is typically 25 to 35% too narrow, by our tests."], "caution": "Some of these results are doubtful; see the notes after them.", "structure": {"cell": {"a": 7.224, "c": 35.647}, "sites": [["Cs", "6c", 0, 0, 0.1261], ["Cs", "6c", 0, 0, 0.2893], ["Li", "6c", 0, 0, 0.4109], ["Sc", "3a", 0, 0, 0], ["Sc", "3b", 0, 0, 0.5], ["Cl", "18h", 0.1588, 0.8412, 0.4583], ["Cl", "18h", 0.1627, 0.8373, 0.0401]], "relaxed_in": "r²SCAN+rVV10", "starting_structure": "a measured one from the Crystallography Open Database"}, "values": {"net_doping_per_cm3": [1e+18, 1e+19, 1e+20, 1e+21], "seebeck_coefficient_microvolt_per_K": {"300 K": [-740, -542, -347, -161], "600 K": [-791, -593, -394, -193], "900 K": [-811, -613, -414, -213]}, "seebeck_coefficient_with_scattering_by_density_of_states_microvolt_per_K": {"300 K": [-635, -437, -247, -112], "600 K": [-750, -552, -355, -167], "900 K": [-790, -591, -393, -196]}, "seebeck_coefficient_by_axis_microvolt_per_K": {"a": {"300 K": [-744, -545, -350, -162], "600 K": [-790, -592, -393, -192], "900 K": [-810, -612, -413, -211]}, "c": {"300 K": [-622, -424, -231, -101], "600 K": [-817, -619, -424, -256], "900 K": [-861, -663, -465, -270]}}, "conductivity_over_relaxation_time_1e18_per_ohm_m_s": {"300 K": [0.0045, 0.045, 0.44, 3.9], "600 K": [0.003, 0.03, 0.3, 2.8], "900 K": [0.0022, 0.022, 0.22, 2.0]}, "conductivity_over_relaxation_time_by_axis_1e18_per_ohm_m_s": {"a": {"300 K": [0.0065, 0.065, 0.64, 5.7], "600 K": [0.0044, 0.044, 0.44, 4.1], "900 K": [0.0032, 0.032, 0.32, 3.0]}, "c": {"300 K": [0.00041, 0.0041, 0.035, 0.14], "600 K": [0.00019, 0.0019, 0.019, 0.17], "900 K": [0.00017, 0.0017, 0.017, 0.17]}}, "fermi_level_above_the_conduction_band_bottom_eV": {"300 K": [-0.15, -0.09, -0.03, 0.04], "600 K": [-0.37, -0.25, -0.13, 0.0], "900 K": [-0.61, -0.43, -0.25, -0.06]}, "conductivity_mass_in_electron_masses": {"300 K": [6.3, 6.3, 6.5, 7.3], "600 K": [9.3, 9.3, 9.4, 10], "900 K": [13, 13, 13, 14]}, "seebeck_mass_in_electron_masses": {"300 K": [6.7, 6.8, 6.8, 6.8], "600 K": [5.0, 5.0, 5.0, 4.5], "900 K": [3.9, 3.9, 3.9, 3.6]}, "highest_power_factor_over_relaxation_time_1e10_W_per_m_K2_s": {"300 K": 10, "600 K": 10, "900 K": 9.2}, "doping_at_that_power_factor_per_cm3": {"300 K": 8e+20, "600 K": 1e+21, "900 K": 1e+21}, "seebeck_coefficient_at_that_power_factor_microvolt_per_K": {"300 K": -176, "600 K": -193, "900 K": -213}, "gap_of_these_bands_eV": 5.4}, "ground_state": {"method": "r²SCAN+rVV10", "program": "dft", "energy_above_hull_meV_per_atom": 0, "magnetic_order": "none"}, "notes_on_the_results": {"notes": ["The electrons are so heavy that they may hop rather than move in bands, which the calculation assumes.", "The bands are r²SCAN's, corrected by a fit to HSE06's own levels at 21 k-points. Near the edges the fit misses a point that is left out of it by about 4 meV, on average.", "The bands have a gap of 5.40 eV, against a gap of 4.27 eV in r²SCAN with spin–orbit coupling.", "Within 0.3 eV of their bottom, the conduction bands have minima at Γ (one valley), at Γ (one valley, 0.06 eV higher), at the zone-boundary point k = (0, 0, 1.5) (one valley, 0.07 eV higher), at the zone-boundary point k = (0, 0, 1.5) (one valley, 0.17 eV higher) and further off at other points. Here k is in the reciprocal axes of the conventional cell. Valleys with a barrier of under 15 meV between them count as one. Where two bands cross, the interpolation can make the crossing look like a valley.", "The sums count the calculated bands' states within 1.2 eV of the band edges, with BoltzTraP2's limit on the Fermi function's argument (fd._FD_XMAX) set to 60. For the second set, our script finds the mean squared velocity at each energy in bins of 0.005 meV, on up to eight randomly shifted k-meshes.", "BoltzTraP2 interpolated the bands from 108 k-points that symmetry leaves distinct, and misses further points near the edges by about 1 meV. The crystal's lattice planes lie up to 11.9 Å apart, so each k-point near a band edge was put on a line of 12 across the zone, at right angles to those planes. As a check, the sums were repeated with lines of half as many, and with a Fourier series that is smoother from one line to the next, each time with other random shifts. That changes the given tables of Seebeck coefficients and conductivities by 2% or less, with a coefficient's size taken as at least 86 μV/K and at most 500.", "The values without an axis are for grains of all orientations side by side. It can conduct under 5% as well along c as it does at best, so the coefficient there is of little use.", "The highest power factor is sought among the dopings of 10¹⁷ to 10²¹ per cm³ that give the coefficient the carriers' own sign, and leave the Fermi level within 0.5 eV of the gap. At 600 and 900 K it is still rising at one of those limits."]}, "run_times": {"this_property": ["r²SCAN single point, 2 runs (20 atoms): 8 s (25 k-points) and 22 s (108 k-points) on 4 vCPUs (AMD EPYC).", "r²SCAN single point with band energies (20 atoms, 25 k-points, bands at 26 k-points): 11 s on 16 vCPUs (AMD EPYC).", "r²SCAN single point with band energies (20 atoms, 25 k-points, bands at 3 k-points): 10 s on 4 vCPUs (AMD EPYC).", "r²SCAN+SOC single point with band energies, 4 runs (20 atoms, 25 k-points): from 12 s (bands at 4 k-points) to 24 s (bands at 23 k-points) on 16 vCPUs (AMD EPYC), summing to 76 s.", "Gaussian-process model of a hybrid's correction to the bands, 3 runs: 1 s each on 4 vCPUs (AMD EPYC), summing to 3 s.", "HSE06+SOC single point with band energies, 2 runs (20 atoms, 16 k-points, light settings): 2.1 min (bands at 9 k-points) and 2.3 min (bands at 8 k-points) on 32 vCPUs (AMD EPYC).", "r²SCAN+SOC single point with band energies (20 atoms, 25 k-points, bands at 88 k-points): 65 s on 16 vCPUs (Intel Xeon).", "BoltzTraP2, band interpolation and Boltzmann transport, 3 runs (20 atoms, 24 bands): from 20 s to 20 s (both of those: 108 irreducible k-points) on 4 vCPUs (AMD EPYC), summing to 60 s.", "BoltzTraP2, band interpolation and search for valleys (20 atoms, 24 bands, 26 irreducible k-points): 3 s on 4 vCPUs (AMD EPYC).", "Together these used 3.1 vCPU-hours."]}}